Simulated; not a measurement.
{"title": "A matched pair for the selective deposition of Mo: MoCl₅, with BuPO₃H₂ as the inhibitor, on Mo(110) and on SiOCH", "precursor": "MoCl₅ [molybdenum pentachloride]", "inhibitor": "BuPO₃H₂ [butylphosphonic acid]", "co-reactant": "H₂ [hydrogen]", "series": ["Selective deposition: MoCl₅ [molybdenum pentachloride], after each inhibitor, on two surfaces. The first is bare Mo(110), and the second is methylated amorphous SiO₂ (a model of SiOCH), with 2.8 Si–CH₃ and 1.4 OH per nm²", "Selective deposition: MoCl₅ [molybdenum pentachloride], after BuPO₃H₂ [butylphosphonic acid], on two surfaces. The first is bare Mo(110), and the second is each member in turn"], "method": "Plane-wave PAW DFT, on periodic slabs. Learned potentials quenched any glass and proposed the poses and paths, and r²SCAN+rVV10 refined the lowest, so it gives the structures, bond lengths and charges. The other functionals' energies are single points on those structures, with hybrids only where the slab has a gap. A lower pose or path may exist, and only a few sorts of first reaction were searched. On a layer those were up to three sorts at what is left of the surface, and one attack on the inhibitor.", "known_errors": "Such calculations failed our test of whether they predict a measured selectivity. A kinetic rule, which we fixed beforehand, turned their energies into a call of growth on one surface, on the other, or with no selectivity. It was right for 22 of 50 published cases (44%), where always saying “no selectivity” is right for 25. Of the 25 selective cases it got 6 and had 3 backwards, and it called 9 of the other 25 selective. Where all the functionals agreed it was right for 19 of 38. On 24 further cases it got 11, as does that same guess. This tests the slabs, the energies and that rule together, and says nothing of any one energy's accuracy. The simpler comparisons of rates that are given here weren't tested themselves, and neither they nor the methods' agreement should be read as a forecast of whether or where a film grows. Each surface is one small, ideal patch, which is taken to stay as it is. A rate is that of the most reactive site that was found, however scarce, so a face with few such sites can seem as reactive as one with many. Steps, grain boundaries, dirt, later reactions, the precursor's decomposition in the gas and the growth of nuclei are left out, so a ratio of first steps' rates isn't a film's selectivity. This method's transition states missed our check against measurements: r²SCAN+rVV10 put 18 of 19, mostly of small molecules on silicon and metals, lower against the gas than experiments do, and was off by 0.38 eV on average (76% of their mean size, or 3.7 decades in a rate at 250 °C), and rev-vdW-DF2 by 0.30 eV (59%). A second check judged r²SCAN+rVV10's mean errors by pass marks that we fixed beforehand. Its measurements are mostly of small molecules, and its desorptions mostly of weakly bound ones, near 200 K. The 55 free-energy barriers to desorption from metals were 22% off, mostly too high, which passes, but is no better than guessing one value for all (rev-vdW-DF2 was 30% off, mostly too low, and misses). Without Au and Ag r²SCAN+rVV10's error is 32%, which would miss. The 31 on bare oxides and graphite were 18% off, which passes (rev-vdW-DF2 was 29% off, and misses). The 20 prefactors of desorption were 1.5 decades off, mostly too high, which only just passes, but is no better than guessing one value for all. The 16 free-energy barriers to a first reaction on metals were 26% off, mostly too low, which misses (rev-vdW-DF2 was 26% off, mostly too low, and misses). The 14 free-energy barriers to a layer's decomposition on metals were 51% off, mostly too high, which misses, and is no better than guessing one value for all (rev-vdW-DF2 was 50% off, and misses). The worst was four times too high, in a perfect layer that left its fragments no free site, and 3 more layers gave no value. The 10 chances that a precursor reacts at a collision were 4.2 decades off, too high in 8, which misses, and is no better than guessing one value for all (rev-vdW-DF2 was 4.0 decades off, too high in 8, and misses). About half of those references are our estimates from the dose that saturates a face, whereas the calculation is for its best site. The 12 chances that H₂ or CH₄ reacts at a collision with a metal were 1.6 decades off, too high in 12, which passes (rev-vdW-DF2 was 1.0 decades off, too high in 10, and passes). The 43 full layers' densities were 27% off, which misses. On metals the outcome was right for 42 of 43 molecules that react on heating, and 18 of 27 that leave whole, which misses. Another 5 of its slowest cases hadn't ended. No rate was checked for a precursor of Mo, Ru or Hf, on a native oxide, or for any precursor on a layer. The SiOCH slab may not be in its lowest form. ", "definitions": "Energies are electronic ones, in eV, with no zero-point term. A binding energy, a top and a reaction energy count from the surface and the molecule apart, and are negative where they lie lower. A reaction's top is its highest saddle, or what stands in for one, and its products may lie higher still. Its barrier is that top above the whole molecule's bound state, as it's given. No barrier was searched between that state and the gas or a path's start, so the desorption barrier is taken as the binding's size. A reaction's values are those of the site where its path was followed, and its product may lie lower at another. A table of the fastest reaction's rates takes each method's own fastest at each temperature. But on a layer each reaction's way in from the gas was followed too, and gives the top where it's the harder step. A layer's loss counts from the intact layer, with any co-reactant apart. It's that of one of the better-held molecules, so a weaker one may go sooner, and the last ones later. A method that has no value for it is given r²SCAN+rVV10's in the fates. Those and the uptakes are a freshly dosed layer's, before any co-reactant. A star marks what is bound to the surface, and ·H a molecule or ligand that has taken up a hydrogen.", "rates": {"about": "Rates are by transition-state theory, from each named method's energies on r²SCAN+rVV10's structures, with a value for each temperature. The spread is the range of the methods' logarithms. rev-vdW-DF2 and optB88-vdW are close kin, so their agreement shows little. Gases are ideal, with their translation, rigid rotation, symmetry number and spin. Calculated vibrations are r²SCAN+rVV10's harmonic ones, of the whole molecule and of the surface's light atoms that it engages. A small imaginary one counts as real, and any under 50 cm⁻¹ is raised to that. Vibrations from the clean face are r²SCAN+rVV10's harmonic ones for the same sort of state without the inhibitor, so they leave out any entropy that crowding takes. Estimated vibrations come from a rule of ours, which turns a gas's rigid motions into soft vibrations and is fitted to calculated ones, so their prefactors are only typical ones. On 919 calculated states, most of them outside that fit, it misses the free energy's thermal part by 12% on average (about 13-fold in a rate at 280 °C), and by far more with bulky ligands, so it's shifted to match a like calculated state where there is one. Every site is taken to cover 0.2 nm², to match the calculated one, to ignore its neighbours and to trap each molecule that strikes it while it's empty. Desorption follows from that by detailed balance. “At once” marks a constant over kT/h, about 10¹³ s⁻¹, where this theory fails and no spread is given. A reaction's rate is how fast an unreacted site is converted for good, if that were its only reaction. A product can fall back until its by-product leaves, or until a further step uses it up, which is assumed to take a second. Only the time that a site spends unreacted is counted, so a rate can exceed that step's. A reaction with no barrier, whose product lies below the bound molecule, is taken straight from the gas, with no wait as that molecule, so its rate is an upper limit. A layer's group that leaves as a molecule counts as lost only once it's in the gas. An H atom that splits off an arriving molecule on a metal is assumed not to return. The rate includes the wait for a molecule, so it can't exceed the collisions, and methods that all reach that limit may still differ on the barrier. Tunnelling, other conformers and a weakly bound molecule's free gliding are left out, so the spread isn't the whole error. These are single steps on an ideal face, and not rates of growth.", "celsius": [250, 400, 550], "pressures_Pa": {"precursor": 10, "inhibitor": 100, "co-reactant": 100}}, "surfaces": {"Mo(110)": {"is": "bare Mo(110)", "work_function_eV": {"r²SCAN+rVV10": 4.74}}, "SiOCH": {"is": "methylated amorphous SiO₂ (a model of SiOCH), with 2.8 Si–CH₃ and 1.4 OH per nm²", "note": "This is one patch of 1.5 nm² of one glass, whose sites differ from each other and from other patches'. It has strained small rings, and hollows about 5 Å deep. Its methyls are all on top, where a real low-k film also has them inside, and often pores.", "slab's_band_edges_from_the_vacuum_eV": {"r²SCAN+rVV10": {"highest_filled": -7.73, "lowest_empty": -1.43}, "HSE06-D3(BJ)": {"highest_filled": -8.57, "lowest_empty": -1.24}}}}, "precursor_on_the_clean_surfaces": {"Mo(110)": {"cell": "1.12 nm², 64 atoms before the gas, 3×3 k-points and 510 eV", "doubts": ["Some of these results are doubtful; see the notes after them."], "whole_molecule": {"held_by": "4 bonds between its Mo and the face's Mo and 8 bonds between its Cl and the face's Mo", "shortest_distances_Å": {"its Mo to the face's Mo": 2.58, "its Cl to the face's Mo": 2.41}, "its_most_stretched_bond": "Mo–Cl, by 16%", "binding_energy_eV": {"r²SCAN+rVV10": -6.78, "rev-vdW-DF2": -6.31, "optB88-vdW": -6.23, "spread": "0.55 eV (8%)"}, "vibrations": "calculated", "desorption": {"log10_prefactor_per_second_at_400_C": 17.4, "log10_rate_constant_per_second": {"r²SCAN+rVV10": [-46.6, -32.3, -23.3], "rev-vdW-DF2": [-42.0, -28.8, -20.4], "optB88-vdW": [-41.3, -28.2, -19.9], "spread": [5.3, 4.1, 3.4]}}}, "fastest_reaction_by_r²SCAN+rVV10_at_400_C": {"equation": "MoCl₅ → MoCl₄* + Cl*", "doubts": ["Some of these results are doubtful; see the notes after them."], "sort": "scission of its Mo–Cl bond", "bader_charge_of_the_gas's_atoms_at_its_end_e": -2.19, "reaction_energy_eV": {"r²SCAN+rVV10": -7.56, "rev-vdW-DF2": -6.98, "optB88-vdW": -6.85, "spread": "0.71 eV (9%)"}, "vibrations": "calculated", "notes_on_the_results": {"doubts": ["No barrier was found on the path to its product, so its rate is an upper limit."]}}, "notes_on_the_results": {"doubts": ["The search for poses also met a reacted state (MoCl₅ → MoCl₃* + Cl* + Cl*) at about -7.7 eV in r²SCAN+rVV10, below the bound molecule and every product on the surface that is given. No path to it is given, so the molecule may be held more firmly than these values and rates suggest."]}}, "SiOCH": {"cell": "1.45 nm², 109 atoms before the gas, 1×1 k-points and 540 eV", "whole_molecule": {"held_by": "1 bond between its Mo and the face's O and 1 hydrogen bond between its Cl and the face's H", "shortest_distances_Å": {"its Mo to the face's O": 2.27, "its Cl to the face's H": 2.47}, "its_most_stretched_bond": "Mo–Cl, by 5%", "bader_charge_of_the_bound_molecule_e": -0.06, "binding_energy_eV": {"r²SCAN+rVV10": -0.8, "rev-vdW-DF2": -0.65, "optB88-vdW": -0.86, "HSE06-D3(BJ)": -0.87, "spread": "0.22 eV (27%)"}, "vibrations": "calculated", "desorption": {"log10_prefactor_per_second_at_400_C": 17.2, "log10_rate_constant_per_second": {"r²SCAN+rVV10": [10.8, 12.3, 13.1], "rev-vdW-DF2": [12.3, "at once", "at once"], "optB88-vdW": [10.3, 11.8, 12.8], "HSE06-D3(BJ)": [10.1, 11.7, 12.7], "spread": [2.2, null, null]}}}, "fastest_reaction_by_r²SCAN+rVV10_at_400_C": {"equation": "O–H* + MoCl₅ → O–MoCl₄* + HCl", "sort": "exchange of its Cl with the face's O–H", "lengths_at_its_top_Å": {"O–H, parting": 1.3, "H–Cl, forming": 1.47, "Mo–O, forming": 1.99}, "reaction_energy_with_the_by_product_in_the_gas_eV": {"r²SCAN+rVV10": -0.33, "rev-vdW-DF2": -0.28, "optB88-vdW": -0.42, "HSE06-D3(BJ)": -0.54, "spread": "0.26 eV (79%)"}, "desorption_barrier_of_the_by_product_eV": {"r²SCAN+rVV10": 0.28, "rev-vdW-DF2": 0.27, "optB88-vdW": 0.37, "HSE06-D3(BJ)": 0.33, "spread": "0.10 eV (36%)"}, "vibrations": "calculated", "log10_prefactor_per_second_at_400_C": 12.5}}}, "inhibitor_on_the_clean_surfaces": {"Mo(110)": {"cell": "1.12 nm², 64 atoms before the gas, 3×3 k-points and 540 eV", "whole_molecule": {"held_by": "2 bonds between its O and the face's Mo", "shortest_distances_Å": {"its O to the face's Mo": 2.25}, "its_most_stretched_bond": "P–O, by 4%", "bader_charge_of_the_bound_molecule_e": -0.18, "binding_energy_eV": {"r²SCAN+rVV10": -2.02, "rev-vdW-DF2": -1.75, "optB88-vdW": -1.84, "spread": "0.27 eV (13%)"}, "vibrations": "calculated", "desorption": {"log10_prefactor_per_second_at_400_C": 18.7, "log10_rate_constant_per_second": {"r²SCAN+rVV10": [-0.3, 3.9, 6.6], "rev-vdW-DF2": [2.2, 5.9, 8.2], "optB88-vdW": [1.3, 5.2, 7.7], "spread": [2.5, 2.0, 1.6]}}}, "fastest_reaction_by_r²SCAN+rVV10_at_400_C": {"equation": "BuPO₃H₂ → O₂P(OH)Bu* + H*, by O–H scission", "doubts": ["Some of these results are doubtful; see the notes after them."], "sort": "scission of its O–H bond", "lengths_at_its_top_Å": {"O–H, parting": 1.22}, "bader_charge_of_the_gas's_atoms_at_its_end_e": -1.27, "vibrations": "calculated", "log10_prefactor_per_second_at_400_C": 12.9, "notes_on_the_results": {"doubts": ["Its reaction energy is that of a lower form of the product, to which no way was calculated."]}}, "other_reactions": [{"equation": "BuPO₃H₂ → C₄H₁₀O₃P* + H*, by C–H scission", "doubts": ["Some of these results are doubtful; see the notes after them."], "notes_on_the_results": {"doubts": ["Its reaction energy is that of a lower form of the product, to which no way was calculated."]}}, {"equation": "BuPO₃H₂ → PC₄H₁₁O₂* + O*", "doubts": ["Some of these results are doubtful; see the notes after them."], "notes_on_the_results": {"doubts": ["Its reaction energy is that of a lower form of the product, to which no way was calculated."]}}]}, "SiOCH": {"cell": "1.45 nm², 109 atoms before the gas, 1×1 k-points and 540 eV", "whole_molecule": {"held_by": "1 hydrogen bond between its O and the face's H and 2 hydrogen bonds between its H and the face's O", "shortest_distances_Å": {"its O to the face's H": 1.67, "its H to the face's O": 1.85}, "bader_charge_of_the_bound_molecule_e": 0.0, "binding_energy_eV": {"r²SCAN+rVV10": -1.29, "rev-vdW-DF2": -1.19, "optB88-vdW": -1.42, "HSE06-D3(BJ)": -1.35, "ωB97M-V": -1.29, "spread": "0.23 eV (18%)"}, "vibrations": "calculated", "desorption": {"log10_prefactor_per_second_at_400_C": 19.3, "log10_rate_constant_per_second": {"r²SCAN+rVV10": [7.9, 10.4, 12.0], "rev-vdW-DF2": [8.9, 11.2, 12.7], "optB88-vdW": [6.6, 9.5, 11.2], "HSE06-D3(BJ)": [7.3, 10.0, 11.7], "ωB97M-V": [7.9, 10.4, 12.0], "spread": [2.3, 1.7, 1.5]}}}, "fastest_reaction_by_r²SCAN+rVV10_at_400_C": {"equation": "OH* + BuPO₃H₂ → O₂P(OH)Bu* + H₂O", "sort": "condensation of its O–H with the face's O–H group", "lengths_at_its_top_Å": {"O–H, parting": 1.62, "Si–O, parting": 2.16, "H–O, forming": 1.0, "Si–O, forming": 1.68}, "reaction_energy_with_the_by_product_in_the_gas_eV": {"r²SCAN+rVV10": -0.32, "rev-vdW-DF2": -0.29, "optB88-vdW": -0.45, "HSE06-D3(BJ)": -0.42, "ωB97M-V": -0.37, "spread": "0.16 eV (50%)"}, "the_same_with_the_product_settled_to_a_lower_form_which_the_rates_do_not_use_eV": {"r²SCAN+rVV10": -0.58, "rev-vdW-DF2": -0.48, "optB88-vdW": -0.74, "HSE06-D3(BJ)": -0.67, "ωB97M-V": -0.69, "spread": "0.26 eV (45%)"}, "desorption_barrier_of_the_by_product_eV": {"r²SCAN+rVV10": 0.53, "rev-vdW-DF2": 0.46, "optB88-vdW": 0.53, "HSE06-D3(BJ)": 0.48, "ωB97M-V": 0.5, "spread": "0.07 eV (13%)"}, "vibrations": "calculated", "log10_prefactor_per_second_at_400_C": 11.7}, "other_reactions": [{"equation": "BuPO₃H₂ → O₂P(OH)Bu* + H*, by O–H scission, opening one of the face's Si–O bonds", "notes_on_the_results": {"doubts": ["At 400 °C its product mostly falls back.", "A path with a saddle 0.29 eV lower was passed over, for its poorer product or its other stages."]}}]}}, "inhibitor_layers": {"Mo(110)": {"form": "a layer of PC₄H₁₀O₃ from BuPO₃H₂, held by O–Mo bonds (BuPO₃H₂ → PC₄H₁₀O₃* + ½ H₂)", "doubts": ["Some of these results are doubtful; see the notes after them."], "height_Å": 8.9, "bonds_to_the_face": {"O–Mo": {"for_each_molecule": 2.8, "mean_Å": 2.26}}, "share_of_the_face_hidden_from_above": 1.0, "widest_opening_from_above_Å": 0.0, "widest_opening_with_one_missing_Å": 0.2, "energy_of_adding_the_first_eV": {"r²SCAN+rVV10": -3.11, "rev-vdW-DF2": -2.81, "optB88-vdW": -2.94, "spread": "0.30 eV (10%)"}, "loss_by_heat": {"equation": "2 PC₄H₁₀O₃* → PC₄H₁₀O₂* + PC₄H₉O₃* + HO*", "doubts": ["An acid's layer on a metal may also decompose by C–H scission, which wasn't searched, and so may go far sooner than this.", "Some of these results are doubtful; see the notes after them."], "reaction_energy_eV": {"r²SCAN+rVV10": 0.24, "rev-vdW-DF2": 0.19, "optB88-vdW": 0.3, "spread": "0.11 eV (46%)"}, "vibrations": "calculated and estimated", "log10_rate_of_crossing_its_top_per_molecule_per_second": {"r²SCAN+rVV10": [-1.7, 1.7, 3.8], "rev-vdW-DF2": [-0.3, 2.8, 4.7], "optB88-vdW": [-2.1, 1.4, 3.6], "spread": [1.4, 1.1]}, "notes_on_the_results": {"doubts": ["By r²SCAN+rVV10 at 400 °C its product mostly falls back, so its rate of crossing is an upper limit on its decomposing by this path.", "In 2 PC₄H₁₀O₃* → PC₄H₁₀O₂* + PC₄H₉O₃* + HO* nothing was followed to the gas. Its products lie where the path ended, which may be far above their lowest places. So the molecule may decompose nearly as fast as it crosses that top.", "No result was reached for P–C scission, which might be fast."]}}, "loss_by_H₂": {"equation": "C₄H₁₀O₃P* + H₂ → BuPO₃H₂ + H*", "doubts": ["Some of these results are doubtful; see the notes after them."], "reaction_energy_with_the_by_product_in_the_gas_eV": {"r²SCAN+rVV10": 1.15, "rev-vdW-DF2": 0.74, "optB88-vdW": 1.12, "spread": "0.41 eV (36%)"}, "vibrations": "calculated", "log10_rate_per_molecule_per_second": {"r²SCAN+rVV10": [-6.6, -4.2, -2.8], "rev-vdW-DF2": [-7.2, -4.7, -3.2], "optB88-vdW": [-8.3, -5.5, -3.8], "spread": [1.7, 1.3, 1.0]}, "notes_on_the_results": {"doubts": ["Another proposed path, which might be lower, came to nothing in DFT.", "A stretch of its way has no located saddle, and a higher one may lie there.", "This is of H₂'s binding. No bound state of the whole molecule was found.", "The layer is crowded, in that its weakest molecule gains 1.9 eV less than a lone one in r²SCAN+rVV10. Any one molecule's loss can relieve that, so a fast loss may only thin the layer."]}}, "notes_on_the_results": {"doubts": ["The program warned of the cell with 10 molecules (density in vacuum)."]}}, "SiOCH": {"form": "a layer of PC₄H₁₀O₃ from BuPO₃H₂, held by O–Si bonds, in place of some of the face's OH (BuPO₃H₂ + OH* → PC₄H₁₀O₃* + H₂O)", "doubts": ["Some of these results are doubtful; see the notes after them."], "molecules_in_the_cell": 1, "molecules_per_nm2": 0.7, "height_Å": 2.3, "bonds_to_the_face": {"O–Si": {"for_each_molecule": 1.0, "mean_Å": 1.64}}, "share_of_the_face_hidden_from_above": 0.27, "widest_opening_from_above_Å": 8.3, "face's_protons_left_in_the_cell": {"O–H": 1}, "energy_of_adding_the_first_eV": {"r²SCAN+rVV10": -0.58, "rev-vdW-DF2": -0.48, "optB88-vdW": -0.73, "HSE06-D3(BJ)": -0.67, "ωB97M-V": -0.69, "spread": "0.25 eV (43%)"}, "loss_by_H₂": {"equation": "C₄H₁₀O₃P* + H₂ → BuPO₃H₂ + H*", "reaction_energy_with_the_by_product_in_the_gas_eV": {"r²SCAN+rVV10": 1.68, "rev-vdW-DF2": 1.48, "optB88-vdW": 1.78, "HSE06-D3(BJ)": 1.64, "ωB97M-V": 1.73, "spread": "0.30 eV (18%)"}, "vibrations": "calculated", "log10_rate_per_molecule_per_second": {"r²SCAN+rVV10": [-12.4, -9.0, -6.8], "rev-vdW-DF2": [-11.8, -8.4, -6.3], "optB88-vdW": [-13.3, -9.6, -7.3], "HSE06-D3(BJ)": [-12.4, -8.9, -6.7], "ωB97M-V": [-14.7, -10.8, -8.2], "spread": [2.9, 2.4, 1.9]}}, "notes_on_the_results": {"doubts": ["The layer that we call full hides 27% of the face, not counting the face's own groups, and has an opening 8.3 Å wide. Molecules in another form might fill that."]}}}, "precursor_on_a_full_layer": {"Mo(110)": {"note": "These take the layer as given, though r²SCAN+rVV10 doesn't show it to stay at 400 or 550 °C.", "cell": "1.54 nm², with 250 atoms in the slab and its layer, 2×2 k-points and a cutoff of 540 eV", "doubts": ["Some of these results are doubtful; see the notes after them."], "whole_molecule": {"held_by": "the charge that it has traded with the surface, with no bond or hydrogen bond, going by distances", "shortest_distances_Å": {"its Mo to an inhibitor's H": 2.77}, "height_of_its_Mo_above_the_undisturbed_layer's_highest_heavy_atom_Å": 2.9, "bader_charge_of_the_bound_molecule_e": -0.68, "binding_energy_eV": {"r²SCAN+rVV10": -1.65, "rev-vdW-DF2": -1.32, "optB88-vdW": -1.53, "spread": "0.33 eV (20%)"}, "vibrations": "estimated", "desorption": {"log10_prefactor_per_second_at_400_C": 16.8, "log10_rate_constant_per_second": {"r²SCAN+rVV10": [2.3, 5.6, 7.6], "rev-vdW-DF2": [5.5, 8.1, 9.6], "optB88-vdW": [3.5, 6.5, 8.4], "spread": [3.2, 2.5, 2.0]}}}, "notes_on_the_results": {"doubts": ["The bound precursor is partly or wholly an ion, with no bond to the face or the layer. Such ions repel, so this binding holds only for about one to a cell, and doesn't show that they would fill the sites. No hybrid checked that transfer of charge, which semilocal functionals tend to overstate."]}}, "SiOCH": {"cell": "1.45 nm², with 125 atoms in the slab and its layer, 1×1 k-points and a cutoff of 540 eV", "whole_molecule": {"held_by": "bonding of its Mo to an inhibitor's O and hydrogen bonding of its Cl to an inhibitor's H", "shortest_distances_Å": {"its Cl to an inhibitor's H": 2.16, "its Mo to an inhibitor's O": 2.08}, "height_of_its_Mo_above_the_undisturbed_layer's_highest_heavy_atom_Å": 1.6, "bader_charge_of_the_bound_molecule_e": -0.14, "binding_energy_eV": {"r²SCAN+rVV10": -1.42, "rev-vdW-DF2": -1.3, "optB88-vdW": -1.44, "HSE06-D3(BJ)": -1.51, "spread": "0.21 eV (15%)"}, "vibrations": "estimated", "desorption": {"log10_prefactor_per_second_at_400_C": 17.8, "log10_rate_constant_per_second": {"r²SCAN+rVV10": [4.2, 7.3, 9.2], "rev-vdW-DF2": [5.4, 8.2, 9.9], "optB88-vdW": [4.1, 7.1, 9.1], "HSE06-D3(BJ)": [3.4, 6.6, 8.6], "spread": [2.0, 1.6, 1.3]}}}, "fastest_reaction_by_r²SCAN+rVV10_at_400_C": {"equation": "[C₄H₉O₃P]H* + MoCl₅ → [C₄H₉O₃P]MoCl₄* + HCl, where the inhibitor's group is in square brackets", "doubts": ["Some of these results are doubtful; see the notes after them."], "sort": "an attack at the inhibitor's own O–H, with the precursor bonding to that group's free O", "lengths_at_its_top_Å": {"O–H, parting": 1.42, "H–Cl, forming": 1.39, "Mo–O, forming": 1.98}, "desorption_barrier_of_the_by_product_eV": {"r²SCAN+rVV10": 0.55, "rev-vdW-DF2": 0.51, "optB88-vdW": 0.56, "HSE06-D3(BJ)": 0.59, "spread": "0.08 eV (15%)"}, "vibrations": "calculated and estimated", "log10_prefactor_per_second_at_400_C": 13.2, "notes_on_the_results": {"doubts": ["Its product's acid group has another O that could also bond to the Mo. That chelate wasn't searched for, and may be lower."]}}, "other_reactions": [{"equation": "O–H* + MoCl₅ → O–MoCl₄* + HCl"}]}}, "precursor_on_a_layer_with_one_molecule_missing": {"Mo(110)": {"note": "These take the layer as given, though r²SCAN+rVV10 doesn't show it to stay at 400 or 550 °C.", "cell": "1.54 nm², with 232 atoms in the slab and its layer, 2×2 k-points and a cutoff of 540 eV", "doubts": ["Some of these results are doubtful; see the notes after them."], "whole_molecule": {"held_by": "the charge that it has traded with the surface, with no bond or hydrogen bond, going by distances", "shortest_distances_Å": {"its Cl to an inhibitor's H": 2.63}, "height_of_its_Mo_above_the_undisturbed_layer's_highest_heavy_atom_Å": 1.6, "bader_charge_of_the_bound_molecule_e": -0.83, "binding_energy_eV": {"r²SCAN+rVV10": -2.31, "rev-vdW-DF2": -1.84, "optB88-vdW": -2.13, "spread": "0.47 eV (20%)"}, "vibrations": "estimated", "desorption": {"log10_prefactor_per_second_at_400_C": 16.8, "log10_rate_constant_per_second": {"r²SCAN+rVV10": [-4.1, 0.6, 3.6], "rev-vdW-DF2": [0.5, 4.2, 6.5], "optB88-vdW": [-2.3, 2.0, 4.7], "spread": [4.6, 3.6, 2.9]}}}, "fastest_reaction_by_r²SCAN+rVV10_at_400_C": {"equation": "MoCl₅ → MoCl₄* + Cl*", "doubts": ["Some of these results are doubtful; see the notes after them."], "sort": "scission of its Mo–Cl bond", "lengths_at_its_top_Å": {"Mo–Cl, parting": 4.19}, "reaction_energy_eV": {"r²SCAN+rVV10": -2.17, "rev-vdW-DF2": -1.47, "optB88-vdW": -1.76, "spread": "0.70 eV (32%)"}, "vibrations": "from the clean face and estimated", "log10_prefactor_per_second_at_400_C": 12.0, "notes_on_the_results": {"doubts": ["By r²SCAN+rVV10 at 400 °C its product mostly falls back, so its rate rests on the assumed further step, and would be higher if that is quicker, as when its parts move apart on the metal or one of them desorbs.", "Its saddle wasn't followed down to the reactants and the products.", "Its product has a MoCl₄ with no bond to the face or the layer. Whether that would stay wasn't calculated.", "The search met a form of the layer that lies 0.32 eV below the one that it was given, and its energies count from that.", "The search moved inhibitors by up to 2.1 Å across the face, and the energies include that. No barrier to those moves was calculated, so the layer may block more than this shows."]}}, "note_on_the_rates": "They take the molecule to wait as the bound ion, whose coverage isn't known. An empty site's rate, which is an upper limit, has a log10 of 1.2 at 400 °C in r²SCAN+rVV10.", "notes_on_the_results": {"doubts": ["The bound precursor is partly or wholly an ion, with no bond to the face or the layer. Such ions repel, so this binding holds only for about one to a cell, and doesn't show that they would fill the sites. No hybrid checked that transfer of charge, which semilocal functionals tend to overstate.", "The search met a form of the layer that lies 0.32 eV below the one that it was given, and its energies count from that."]}}, "SiOCH": "The cell holds one molecule, so this is the clean surface."}, "comparison": {"about": "These are calculated steps on ideal slabs, and no forecast of whether or where a film grows, even where the methods agree. A rule that we built on such steps called 22 of 50 published cases of selective deposition rightly (44%), where always saying “no selectivity” gets 25. What follows comes from the same states as the rates above. The precursor's uptake is how often an empty site gains it for at least a second. Where the bound molecule stays that long, every collision is assumed to count, less any that a calculated saddle before that state turns back. Otherwise it's the collisions times the chance of its likeliest reaction that leaves its central atom there. It has a range where a product can fall back or carry that atom off, or where the whole molecule, if it ignored its neighbours, would fill most sites but leaves within a second, as the further step that uses that state up takes a second or no time. Where r²SCAN+rVV10 has a by-product leave within that second, its calculated exit is the further step, and gives no range. By our own criterion the inhibitor stays where a lone molecule takes the layer's form within 100 s at 100 Pa, and then can't return to the gas within a second. A form that loses an H to a metal, or an acidic one to a bare metallic nitride's N or a metal's adsorbed O (whose hop to the metal is assumed), stays instead unless it's over 0.2 eV uphill in free energy, with that H adsorbed or gone as H₂ at 0.1 Pa, and always where we lack the H's energy. The layer is then taken to be complete, unless heat removes one of its molecules, or takes one over the top of a scission on a metal (other than a β hydrogen's), within a second, which may only thin it, and the precursor then has no rate. Nor has it where a form that wouldn't last crosses such a top, or loses one of two fragments other than H, sooner than it returns to the gas. Otherwise, where no form stays the surface is taken to be clean, though a few molecules may still break there, and where only another form does, whose layer wasn't calculated, the precursor has no rate. A layer is full by our own cut-off on what a further molecule gains, and a missing molecule's site is as it was before the inhibitor came. Further bonds, cross-links and reactions of a molecule's leftover ligands are left out, and only a few sorts of loss were searched. A form that has given off a by-product is assumed not to return, though on a hydroxylated oxide it might, by taking a neighbouring OH's proton.", "the_inhibitor's_fate": {"Mo(110)": {"note": "These leave out a possible way of decomposing, which wasn't searched.", "r²SCAN+rVV10": ["stays", "thins or decomposes", "thins or decomposes"], "rev-vdW-DF2": ["stays but may not fill its layer", "thins or decomposes", "thins or decomposes"], "optB88-vdW": ["stays", "thins or decomposes", "thins or decomposes"]}, "SiOCH": {"note": "These leave out its decomposition, which has no calculated rate.", "r²SCAN+rVV10": ["stays", "stays", "stays"], "rev-vdW-DF2": ["stays", "stays", "stays"], "optB88-vdW": ["stays", "stays", "stays"], "HSE06-D3(BJ)": ["stays", "stays", "stays"], "ωB97M-V": ["stays", "stays", "stays"]}}, "log10_of_the_precursor's_uptake_on_Mo(110)_over_that_on_SiOCH": {"without the inhibitor": {"r²SCAN+rVV10": [3.3, 3.7, 3.9], "rev-vdW-DF2": [4.2, 4.3, 4.4], "optB88-vdW": [2.3, 2.9, 3.2], "spread": [1.9, 1.4, 1.2]}}, "at_400_C": {"the inhibitor": "By r²SCAN+rVV10, on Mo(110) the inhibitor thins or decomposes, and on SiOCH it stays. On Mo(110) heat breaks up a better-held molecule of the layer in very roughly 10^-2 s (2 PC₄H₁₀O₃* → PC₄H₁₀O₂* + PC₄H₉O₃* + HO*, +0.2 eV), though its fragments may rejoin. What that leaves can differ from the calculated gap. On SiOCH the layer that we call full hides only 27% of the face, not counting any groups of the face's own. On SiOCH no rate is given for the layer's loss by heat.", "without the inhibitor": "By r²SCAN+rVV10, on Mo(110) the precursor binds by 6.8 eV and stays, and is assumed to be taken up at every collision, which is an upper limit, as any barrier on its way in is left out. On SiOCH the precursor is taken up by reacting (O–H* + MoCl₅ → O–MoCl₄* + HCl), at about 10^0 s⁻¹. Its calculated uptake is at least tenfold faster on Mo(110) by all 3 methods. It's over 1 s⁻¹ on both by r²SCAN+rVV10 and optB88-vdW."}}, "run_times": {"about": "Measured hours of all the calculations that this pair draws on, most of which other records share. A card is a GPU.", "programs": ["dft", "dft", "PET-MAD-S 1.6.0", "dft-python", "simple-dftd3 1.7"], "r²SCAN+rVV10": {"core_hours": 2640.64, "card_hours": 0.6}, "rev-vdW-DF2": {"core_hours": 237.4}, "optB88-vdW": {"core_hours": 268.73}, "HSE06-D3(BJ)": {"core_hours": 1.54, "card_hours": 0.18}, "ωB97M-V": {"core_hours": 2.38, "card_hours": 0.21}, "searches, and other runs": {"core_hours": 966.87, "card_hours": 0.25}}}